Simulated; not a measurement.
{"formula": "MnSiO3", "space_group": "C2/c", "property": "the elastic constants, and the bulk, shear and Young's moduli", "method": {"name": "small strains, starting from the crystal as relaxed in PBE+D3", "program": "our DFT code", "run_in": "PBE+D3", "as_run": ["Our DFT code strained the relaxed crystal, in PBE+D3."], "by_quantity": ["bulk modulus: PBE+D3, Hill's mean"], "in_general": "The cell is strained slightly along each independent direction, its atoms are relaxed, and the elastic constants are read from the stresses, in the ground state's own method and magnetic order. The moduli are Hill's means for a dense polycrystal at 0 K. They say how a perfect crystal gives at first, and nothing of when it yields or breaks. Our DFT code, VASP or ABINIT gives the forces and stresses, and our own scripts fit the constants to them. Outside our DFT code they also relax the atoms, and they correct VASP's stress for its cutoff."}, "notes": ["Our DFT code strained the relaxed crystal, in PBE+D3."], "caution": "Some of these results are doubtful; see the notes after them.", "structure": {"cell": {"a": 9.901, "b": 9.363, "c": 5.31, "beta": 109.41}, "sites": [["Mn", "4e", 0, 0.1109, 0.25], ["Mn", "4e", 0, 0.7565, 0.25], ["Si", "8f", 0.1992, 0.4168, 0.2364], ["O", "8f", 0.1253, 0.0841, 0.655], ["O", "8f", 0.1255, 0.2636, 0.1316], ["O", "8f", 0.1446, 0.4707, 0.4821]], "relaxed_in": "PBE+D3", "starting_structure": "a measured one from the Crystallography Open Database"}, "values": {"bulk_modulus_in_GPa": 83, "shear_modulus_in_GPa": 40, "Young's_modulus_in_GPa": 104}, "notes_on_the_results": {"notes": ["Elastic constants in GPa (atoms relaxed under strains of about 1%, x along a and y in the plane of a and b): C₁₁ = 128, C₁₂ = 53.6, C₁₃ = 57.8, C₂₂ = 112, C₂₃ = 81.1, C₃₃ = 233, C₄₄ = 52.5, C₅₅ = 31.4, C₆₆ = 39.8, C₁₅ = 21.4, C₂₅ = 20.4, C₃₅ = 26.3, C₄₆ = 3.9.", "A polycrystal, by Hill's mean: bulk modulus 82.8 GPa, shear modulus 40.3 GPa, Young's modulus 104 GPa, Poisson's ratio 0.29. The crystal is so anisotropic that the mean is only a rough guide, since Reuss's and Voigt's bounds put the bulk modulus between 70.3 and 95.3 GPa."], "on_the_method": {"caveats": ["D3's coefficients change steeply with this crystal's size, which may have given it a false cell, energy, modulus or magnetic order."]}}, "run_times": {"this_calculation": ["Our DFT code, PBE+D3 relaxation in a fixed cell for the elastic constants, 9 runs (40 atoms, 45 k-points, spin-polarised): from 26 s (1 step) to 1.9 min (5 steps) on 16 vCPUs (AMD EPYC), summing to 12 min."]}}